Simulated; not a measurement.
{"formula": "Cu2MgSiS4", "space_group": "I-42m", "property": "surface energy and band edges", "of": {"face": "(1 0 5)", "terminations": ["S, with Cu at 0.29 Å, Si at 0.77 Å, S at 1.05 Å and S at 1.55 Å beneath it as cut", "Cu, with S at 0.76 Å and Mg at 1.43 Å beneath it as cut"]}, "method": {"name": "r²SCAN on a slab, with HSE06 for the band edges that are marked so", "program": "dft", "known_error": "In our tests on ten faces, ionisation energies were on average 0.4 eV off in HSE06 and 0.8 in r²SCAN, and up to 1.1 and 1.7 too low (MgO), and seven faces' affinities 0.3 and 0.4 eV off on average, and up to 0.9 and 1.2; the surface energy is untested."}, "notes": ["The band edges are the crystal's own, and leave out the face's states in the gap, which either side may hold.", "The cut isn't flat, but goes round some atoms.", "The cut breaks 10.3 Cu–S (2.30 Å), 1.3 Mg–S (2.46 Å) and 1.3 Si–S (2.14 Å) bonds per nm², for the two new faces together.", "The slab's two sides differ, so its energy and stress are their means, and any pair of numbers is in the order of the terminations.", "The slab is bare and stoichiometric. A learned potential (PET-OMat) chose its cut and starting positions, from which r²SCAN relaxed it, with its middle held. A reconstruction may have been missed.", "The remaining notes are on the crystal's structure and ground state.", "r²SCAN puts Cu's and Ag's filled d levels too high, so such a compound's gap is typically 0.6 to 1.1 eV too narrow, and can close."], "caution": "Some of these results are doubtful; see the notes after them.", "values": {"mean_surface_energy_J_per_m2": 0.58, "ionisation_energy_eV": [5.3, 5.2], "electron_affinity_eV": [3.18, 3.08], "ionisation_energy_hse06_eV": [5.95, 5.91], "electron_affinity_hse06_eV": [2.97, 2.93], "empty_surface_states_below_conduction_bottom_eV": 0.79, "mean_tensile_surface_stress_averaged_over_directions_N_per_m": 0.1, "outer_atoms_move_out_from_slab_middle_A": [{"S": -0.11}, {"Cu": -0.94}]}, "structure": {"cell": {"a": 5.391, "c": 10.228}, "sites": [["Cu", "4d", 0, 0.5, 0.25], ["Mg", "2a", 0, 0, 0], ["Si", "2b", 0, 0, 0.5], ["S", "8i", 0.2249, 0.2249, 0.3742]], "relaxed_in": "r²SCAN", "starting_structure": "a calculated one from the Open Quantum Materials Database", "slab": {"atoms": 72, "thickness_A": 17.2, "surface_cell": {"a": 5.39, "b": 14.67, "gamma": 100.6}}}, "ground_state": {"method": "r²SCAN", "program": "dft", "energy_above_hull_meV_per_atom": 3, "magnetic_order": "none"}, "notes_on_the_results": {"notes": ["Relaxing moves Cu atoms by up to 1.0 Å, so the values are of a face that has rearranged, and may no longer end as it was cut."]}, "run_times": {"this_property": ["The learned potential PET-OMat, first guess at the structure, which DFT may not use (8 atoms): 8 s on 4 vCPUs (Intel Xeon).", "The learned potential PET-OMat, screening and relaxations of candidate slabs, 3 runs (at most 128 atoms): from 96 s (1 face) to 7.4 min (13 faces) on 16 vCPUs (AMD EPYC), summing to 11 min.", "r²SCAN relaxation in a fixed cell, 6 runs (cell with vacuum): from 11 s (32 atoms, 9 k-points, 2 steps) to 55 s (72 atoms, 6 k-points, 6 steps) on 16 vCPUs (AMD EPYC), summing to 2.8 min.", "r²SCAN single point, 8 runs: from 10 s (8 atoms, 80 k-points) to 42 s (32 atoms, 16 k-points, cell with vacuum) on 4 vCPUs (AMD EPYC), summing to 2.9 min.", "r²SCAN single point, 10 runs: from 10 s (48 atoms, 3 k-points, cell with vacuum) to 5.0 min (96 atoms, 36 k-points, cell with vacuum) on 16 vCPUs, summing to 11 min.", "r²SCAN single point with band energies, 3 runs (cell with vacuum): from 33 s (32 atoms, 16 k-points, bands at 28 k-points) to 2.1 min (72 atoms, 8 k-points, bands at 22 k-points) on 16 vCPUs (AMD EPYC), summing to 3.7 min.", "r²SCAN single point with band energies (8 atoms, 75 k-points, bands at 1 k-point): 7 s on 4 vCPUs (AMD EPYC).", "HSE06 single point with band energies (8 atoms, 75 k-points, bands at 4 k-points): 23 s on 16 vCPUs (AMD EPYC).", "HSE06 single point, 3 runs (cell with vacuum): from 27 s (24 atoms, 9 k-points) to 88 s (48 atoms, 3 k-points) on 16 vCPUs (AMD EPYC), summing to 3.0 min.", "Together these used 8.7 vCPU-hours.", "These runs were for 4 cuts of its faces together."]}}